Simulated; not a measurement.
{"formula": "Ni5S8", "space_group": "F-43m", "property": "relaxed structure and formation energy", "method": {"name": "r²SCAN", "program": "dft", "known_error": "On compounds other than oxides and halides in our tests, it missed measured formation enthalpies by 0.06 eV per atom and volumes by 1.6% on average. Its competing phases and elements may have used any of our builds. Put on one zero, their energies agreed within 0.13 meV per atom in nine of ten, but about one magnetic run in fifty ended in another state."}, "notes": ["A learned potential took the relaxation's first steps, and DFT finished it. No distortion of lower symmetry was looked for, except any that an order of spins or orbitals brings, so the crystal may be unstable against one.", "The hull is built from a list of measured and predicted phases of these elements, in the same method. Most of those were relaxed by a learned potential and then loosely by DFT, which in a few left the potential's cell as it was.", "In our tests the cohesive energies of 22 transition metals missed by 0.4 eV per atom on average, and a compound carries its elements' errors in proportion.", "The states at the Fermi level are averaged over about 0.1 eV.", "A label such as Ni1 counts that element's sites, in the structure's order.", "The formation energy is relative to ferromagnetic fcc Ni and orthorhombic S₈.", "Our list of phases has no other structure of this formula, so none was compared."], "values": {"formation_energy_eV_per_atom": -0.4, "energy_above_hull_meV_per_atom": 59, "cohesive_energy_eV_per_atom": 4.01, "band_gap_eV": 0.0, "states_at_fermi_level_per_eV_per_atom": 0.41, "unenhanced_sommerfeld_coefficient_mJ_per_K2_per_mol_of_atoms": 0.97, "density_g_per_cm3": 4.42, "volume_Å3_per_atom": 15.88, "magnetic_order": "none", "dimensions_of_bonding": 3, "is_polar": false, "nearest_neighbours_Å": {"Ni–S": 2.18}, "neighbours": {"Ni1": "4 S at 2.18 Å [NiS₄ tetrahedron]", "Ni2": "6 S (3 at 2.24 and 3 at 2.29 Å) [NiS₆ octahedron, angles 85 to 95°]", "S1": "4 Ni (1 at 2.18 and 3 at 2.29 Å)", "S2": "3 Ni at 2.24 Å"}, "shortest_distances_of_other_pairs_Å": {"Ni–Ni": 3.26}, "lowest_mixture_of_other_formulas": [{"formula": "Ni3S4", "space_group": "Fd-3m", "share_of_atoms": 0.538, "formation_energy_eV_per_atom": -0.484, "structure_is_from": "the Materials Project"}, {"formula": "NiS2", "space_group": "Pa-3", "share_of_atoms": 0.462, "formation_energy_eV_per_atom": -0.429, "structure_is_from": "the Materials Project"}], "energy_above_that_mixture_meV_per_atom": 59}, "structure": {"cell": {"a": 9.382}, "sites": [["Ni", "4a", 0, 0, 0], ["Ni", "16e", 0.3771, 0.3771, 0.3771], ["S", "16e", 0.1338, 0.1338, 0.1338], ["S", "16e", 0.6151, 0.6151, 0.6151]], "relaxed_in": "r²SCAN", "before_relaxation": {"source": "a calculated one from the Alexandria database", "space_group": "F-43m", "cell": {"a": 9.448}, "sites": [["Ni", "4a", 0, 0, 0], ["Ni", "16e", 0.3772, 0.3772, 0.3772], ["S", "16e", 0.1343, 0.1343, 0.1343], ["S", "16e", 0.6144, 0.6144, 0.6144]]}}, "notes_on_the_results": {"notes": ["Through its 4 S, Ni1 shares corners with 12 Ni (Ni–S–Ni 122°). Through its 6 S, Ni2 shares edges with 6 Ni, and corners with 3 Ni (Ni–S–Ni 122°).", "The relaxed crystal is itself among the listed phases, one from Alexandria.", "No lower state came from starting with parallel or opposed spins. The first, coarse run had moments, which died in the relaxation."]}, "run_times": {"relaxation_and_ground_state": ["The learned potential PET-OMat, first guess at the structure, which DFT may not use (13 atoms): 10 s on 4 vCPUs (AMD EPYC).", "r²SCAN single point, 6 runs (13 atoms): from 10 s (6×6×6 k-mesh, light settings) to 31 s (4×4×4 k-mesh, spin-polarised) on 4 vCPUs (AMD EPYC), summing to 2.0 min.", "r²SCAN single point, 6 runs (spin-polarised, light settings): from 13 s (13 atoms, 6×6×6 k-mesh) to 34 s (26 atoms, 108 k-points) on 16 vCPUs (AMD EPYC), summing to 2.7 min.", "r²SCAN relaxation, 2 runs (13 atoms, 6×6×6 k-mesh, spin-polarised, 5 steps): 14 to 17 s each on 16 vCPUs (AMD EPYC).", "r²SCAN single point with band energies (13 atoms, 6×6×6 k-mesh, bands at 45 k-points): 27 s on 4 vCPUs (AMD EPYC).", "Together these used 62 vCPU-minutes."]}}